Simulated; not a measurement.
{"formula": "CuMgF6", "space_group": "P312", "property": "magnetocrystalline anisotropy and orbital moments", "method": {"name": "r²SCAN with spin–orbit coupling, by second variation with a local stand-in for r²SCAN's exchange–correlation kernel in the spins' response", "program": "dft", "known_error": "Our tests hardly cover such a crystal, and so don't give its error."}, "notes": ["Orbital moments are means over a site's atoms, within atomic spheres, in second variation, and positive where parallel to the atom's spin.", "The finest k-mesh has 768 points, with 103 empty bands and a smearing of 0.05 eV.", "The anisotropy is for 0 K, and includes the dipolar energy. We haven't tested the orbital moments against measurements.", "The remaining notes are on the crystal's structure and ground state.", "r²SCAN can choose the wrong magnetic order, or give one to a crystal that really has none."], "caution": "Some of these results are doubtful; see the notes after them.", "structure": {"cell": {"a": 4.725, "c": 4.505}, "sites": [["Cu", "1a", 0, 0, 0], ["Mg", "1d", "1/3", "2/3", 0.5], ["F", "6l", 0.0008, 0.3137, 0.2362]], "relaxed_in": "r²SCAN", "starting_structure": "a calculated one from the Alexandria database"}, "values": {"anisotropy_constant_MJ_per_m3": 0.025, "anisotropy_energy_meV_per_magnetic_atom": 0.014, "easy_axis": "[−0.64 0 1]", "hard_axis": "[1 0 0.71]", "direction_is_clear_of_the_known_error": false, "spin_magnetisation_T": 0.13, "orbital_moments_μB": {"spins along [−0.64 0 1]": {"Cu": 0.02}, "spins along [120]": {"Cu": 0.019}}}, "ground_state": {"method": "r²SCAN", "program": "dft", "energy_above_hull_meV_per_atom": 103, "magnetic_order": "ferromagnetic"}, "notes_on_the_results": {"notes": ["These values may be far off, even in sign, since it is an insulator whose Cu has 4 of one spin's d orbitals, and 3 of the other's, over 80% full.", "Spin–orbit coupling is added to the collinear state by second variation. In r²SCAN the spin moments within atomic spheres are Cu 0.58; F 0.12 and −0.03 μB. Without spin–orbit coupling, and on a rough k-mesh, the gap is about 0.2 eV.", "The easiest direction comes out as [−0.64 0 1]. Spins along [120] cost 0.0136 meV per magnetic atom more, and along [1 0 0.71], the hardest, 0.2381. The barrier between the first two is K = 0.025 MJ/m³. K is less than semilocal functionals usually miss by in an insulator, so which direction is easier isn't settled. The order has less symmetry than the crystal, and these directions are for one of its domains.", "In meV per magnetic atom, the energy along [120] less that along [−0.64 0 1] is made of +0.0138 from spin–orbit coupling in second variation and −0.0003 from the dipolar fields of every atom's moment, an anion's too (without a sample's shape). Half the change in each element's spin–orbit energy is Cu +0.0194, Mg −0.0001, F −0.0052. That splits what two elements cause together equally between them, and would add up to the first part if second order were exact.", "The anisotropy field 2|K|/M would be 0.47 T and the hardness 1.32, but no field, magnetic hardness or energy product is given as a value, since K's sign isn't settled.", "The remaining notes are on the crystal's structure and ground state.", "A distortion to a lower symmetry strains the crystal by up to 2.1% and shifts atoms by up to 0.06 Å, which is averaged out in the structure that is given.", "Without a U, the gap in r²SCAN of a compound with moments on an open d shell can be several times too narrow."]}, "run_times": {"this_property": ["r²SCAN single point with force-theorem magnetic anisotropy, 2 runs (16 atoms, 96 k-points, spin-polarised): 53 s and 2.9 min (768-point k-mesh for the non-self-consistent bands) on 16 vCPUs (AMD EPYC).", "pymatgen, Ewald sums of magnetic dipoles: 1 s on 4 vCPUs (AMD EPYC).", "Together these used 60 vCPU-minutes."]}}